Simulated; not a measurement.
{"formula": "WP5O15", "space_group": "P2_1/m", "property": "band gap and magnetic moments under pressure", "method": {"name": "r²SCAN+U+rVV10 (U = 3 eV on W), from cells of slightly less and more volume with the shape and atoms relaxed, at 0 K", "program": "dft", "known_error": "In our tests of r²SCAN on nine mostly stiff crystals without moments, the gap's dE/d ln V was on average 1.0 eV from the measured one and its dE/dP 7 meV per GPa, though a soft crystal's error per GPa can be many times that, and those tests say nothing of a magnet's slopes."}, "notes": ["Its molecules, chains or layers are only weakly bound to one another, so the modulus, and any slope per GPa, is rough.", "The slopes leave out spin–orbit coupling, which can change them.", "The remaining notes are on the crystal's structure and ground state.", "The magnetic orders were compared without spin–orbit coupling, which is strong on W, and can change which is lowest.", "r²SCAN+U+rVV10 can choose the wrong magnetic order, or give one to a crystal that really has none.", "A U can give moments to a compound with one d electron that really has none, as it does the metal SrVO₃, and VO₂, whose ions really pair."], "caution": "The crystal's structure or ground state is in some doubt; see the notes after the results.", "values": {"gap_slope_with_pressure_meV_per_GPa": 34.1, "gap_slope_with_log_volume_eV": -1.17, "least_direct_gap_slope_with_log_volume_eV": -1.17, "log_moment_slope_with_log_volume": 0.03, "hydrostatic_bulk_modulus_GPa": 34.3}, "structure": {"cell": {"a": 5.19, "b": 13.76, "c": 8.347, "beta": 103.51}, "sites": [["W", "2a", 0, 0, 0], ["P", "2e", 0.0508, 0.25, 0.4564], ["P", "4f", 0.1559, 0.0812, 0.66], ["P", "4f", 0.4954, 0.1432, 0.9838], ["O", "2e", 0.3403, 0.25, 0.4842], ["O", "2e", 0.4509, 0.25, 0.0382], ["O", "2e", 0.8547, 0.25, 0.2995], ["O", "4f", 0.002, 0.5348, 0.2159], ["O", "4f", 0.0322, 0.6615, 0.4248], ["O", "4f", 0.2124, 0.6207, 0.9797], ["O", "4f", 0.2821, 0.0116, 0.5737], ["O", "4f", 0.3387, 0.0765, 0.0696], ["O", "4f", 0.381, 0.1424, 0.7955]], "relaxed_in": "r²SCAN+U+rVV10 (U = 3 eV on W)", "starting_structure": "a calculated one from the Alexandria database"}, "ground_state": {"method": "r²SCAN+U+rVV10", "program": "dft", "energy_above_hull_meV_per_atom": 100, "band_gap_eV": 1.27, "band_gap_with_spin_orbit_eV": 1.19, "magnetic_order": "antiferromagnetic"}, "notes_on_the_results": {"notes": ["With 2% less and more volume (steps of 0.02 in ln V), and the shape and atoms relaxed, in the same magnetic order, the pressure changes by +0.74 and −0.63 GPa, which is a bulk modulus of 34.3 GPa. Each 1% of volume changes a by 0.38%, b by 0.11% and c by 0.53%, and the angles too.", "The r²SCAN+U+rVV10 gap changes by +25 meV when squeezed and by −22 meV when stretched, so dE/d ln V is −1.17 eV and dE/dP is 34.1 meV per GPa.", "The gap stays direct, so the least direct gap has nearly the same slope.", "The integral of the spin density's size, which is 0.06 μB per atom, changes by −0.06% when squeezed and by +0.05% when stretched, so d ln m/d ln V is 0.03.", "The remaining notes are on the crystal's structure and ground state.", "The gap in r²SCAN+U+rVV10 may be too narrow, but a U on Mo or W can also open a gap in a crystal that is really a metal."]}, "run_times": {"this_property": ["r²SCAN+U+rVV10 relaxation in a fixed cell, 7 runs (84 atoms, 40 k-points, spin-polarised): from 2.9 min (7 steps) to 12 min (9 steps) on 16 vCPUs, summing to 51 min.", "r²SCAN+U+rVV10 single point with band energies, 3 runs (84 atoms, 40 k-points, spin-polarised): from 57 s (bands at 29 k-points) to 71 s (bands at 28 k-points) on 16 vCPUs (AMD EPYC), summing to 3.1 min.", "Together these used 14 vCPU-hours."]}}